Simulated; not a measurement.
{"case": "Ti in place of Ni at the interface of NiGe(010) on Ge(001)", "method": "The results below are calculated by density functional theory, and not measured. Each follows the name of its functional. The learned potential PET-MAD relaxed 183 starting structures. From its lowest and undistorted sites, r²SCAN in our DFT code (PAW, 500 eV, Gaussian smearing of 0.1 eV) relaxed 22 to 0.02 eV/Å on a shifted 3×3 k-mesh, and gave the listed sites' values on 5×5. The slab has a dipole correction. Its two ends are held, at the distance that PET-MAD's relaxation or else the clean cell gave, unless r²SCAN's stress across it was over 0.3 GPa and so reset that. HSE06, also in our DFT code, ran on the whole cell at r²SCAN's structures. Its value is its difference from r²SCAN on 2×2, added to r²SCAN's. Taking that on 2×2 with another shift instead moves the energies and shifts that are given by up to 0.01 eV. For 2 of HSE06's sites our DFT code warned that a state with a gap or unpaired electrons might lie lower, which wasn't pursued. Band edges are the bulk crystal's in the same functional, placed in the cell by the potential at its atoms. For the lower density, only each region's lowest site, and any undistorted rival of a distorted one, were relaxed again by r²SCAN in a wider cell, with spin where they had it and values on 3×3. The meshes leave a change of under about 0.03 eV between the densities unresolved. A site has spin only where a moment is given. Nothing has spin–orbit coupling.", "check_against_measurements": "This method failed its check against measurements: r²SCAN missed 14 segregation and partition energies at silicides and germanides by 0.46 eV (root mean square), against 0.28 eV for guessing zero, though nearly all of those rest on one study each and about half weren't at equilibrium. Its shifts at the lowest site missed 22 measured changes in the effective barrier, mostly at unknown densities of dopant, by 0.26 eV, against 0.29 eV for guessing no change, and had the right sign for only 11 of the 15 that were 0.1 eV or more. No measurement tested the segregation energy from the semiconductor's interior, which site is lowest, the barriers themselves, or any value in HSE06 or at the lower density.", "numerical_checks": "In 24 cases at contacts, r²SCAN single points in VASP came within 0.08 eV of our DFT code's for one segregation energy each and any shift, and a finer k-mesh moved those by up to 0.04 eV. A longer search found no lower site for that energy but for a form of Se in Si that only a dense sheet can take. A slab thinner by a fifth moved four dopants' energies at one contact by up to 0.07 eV from the semiconductor's interior and 0.13 eV from the metal's.", "limits": "This is one ordered interface at 0 K, with one dopant atom in each cell. It has no steps, dislocations, vacancies, clusters or second phases, which can dominate a real sample, and nothing tests whether so much of the dopant would dissolve.", "interface": "Calculated figures here are r²SCAN's, unless another method is named. NiGe (MnP type, space group Pnma, with a = 5.31, b = 3.45 and c = 5.80 Å before straining) is laid with its (010) face on Ge(001), and its [0 0 1] direction along the semiconductor's [1 0 0]. The semiconductor has r²SCAN's own lattice, and the contact is strained to fit it, by −2.2% along that direction and +6.9% across it. This orientation was picked because it fits a small cell, and needn't be the one in which a real film grows. The Ge ends in a plane of 4 Ge. The next plane has 2 Ge, and the one over it 4 Ni and 4 Ge. At the interface, 2 Ge lie off the contact's own sites, and are counted with it. The bonds from the semiconductor to the contact, up to 1.2 times the sum of the covalent radii, are 6 Ge–Ni of 2.45 to 2.54 Å and 4 Ge–Ge of 2.48 to 2.53 Å. The slab has 30 Å of the semiconductor under 16 Å of the contact. The contact's far face is held on the strained crystal's sites, and is bare. Hydrogen closes every bond of the semiconductor's far face. The learned potential PET-MAD searched over where each crystal ends and how the two lie, with single atoms of Ni and Ge added or removed, and r²SCAN relaxed 10 of its lowest structures. The lowest of those was taken. Short anneals with that potential then found no lower arrangement of the same atoms. The search may have missed a lower structure, and kept only abrupt ones, so any mixing or further reaction of the two crystals is left out. The structure wasn't compared with a measured one.", "definitions": "The segregation energy is that of the cell with Ti on the lowest site found at the interface, less that with it on the lowest found in one side's interior, both in place of Ni. It is negative where the dopant prefers the interface, which reaches from about 3.9 Å under the boundary to 4.3 Å over it. The boundary is the height at which Ge, below, meets NiGe. The energies in sites count from that lowest site at the interface. Every cell is neutral and has one dopant, so in an interior too the dopants form a sheet. Its carriers can pass to the other side, 1 to 2 nm away, so that reference isn't a bulk crystal's at a set Fermi level. The shift is the doped cell's barrier for electrons less the clean cell's, from the electrostatic potential at the deep atoms of each side, so that it includes any band bending in the first 1 to 2 nm. The barrier for holes changes by as much the other way. A barrier lies between the Fermi level and a band edge of bulk Ge, and is negative where the Fermi level is in that band. Ti was also tried in place of Ge or as an interstitial, with DFT only where the potential put that near the lowest. Sites that replace different atoms are compared at the chemical potentials that the crystals Ge and NiGe set.", "warnings": ["HSE06 had a coarse k-mesh here, on which other contacts' shifts were up to about 0.1 eV off.", "Some of these results are doubtful; see the notes after them."], "dopant_density_in_1e14_per_cm2": 1.55, "segregation_energy_eV": {"from the interior of NiGe": {"r2SCAN": -0.85, "HSE06": -0.97}}, "electron_barrier_shift_eV": {"r2SCAN": 0.0, "HSE06": 0.0}, "lowest_site_at_the_interface": {"relaxed_in": "r2SCAN", "place": "the second atomic layer of NiGe", "sort": "in place of Ni", "height_over_the_boundary_A": 1.4, "neighbours": "6 Ge at 2.46 to 2.88 Å and 2 Ni at 2.77 to 3.00 Å", "replaces_atom": 85}, "barriers_eV": {"r2SCAN": {"clean": {"for electrons": 0.35, "for holes": 0.01}, "doped": {"for electrons": 0.35, "for holes": 0.01}}, "HSE06": {"clean": {"for electrons": 0.64, "for holes": 0.11}, "doped": {"for electrons": 0.64, "for holes": 0.11}}}, "at_a_lower_density_in_r2SCAN": {"dopant_density_in_1e14_per_cm2": 0.78, "segregation_energy_eV": {"from the interior of NiGe": -0.71}, "electron_barrier_shift_eV": -0.01, "neighbours_at_the_interface": "6 Ge at 2.46 to 2.84 Å and 3 Ni at 2.81 to 3.11 Å"}, "over_all_sorts_of_site_in_r2SCAN": {"lowest_sort": {"at the interface": "in place of Ni", "inside Ge": "in place of Ge", "inside NiGe": "in place of Ge"}, "segregation_energy_eV": {"from the interior of Ge": -2.35, "from the interior of NiGe": -0.75}, "electron_barrier_shift_eV": 0.0}, "sites": [{"relaxed_in": "r2SCAN", "place": "the interior of Ge", "sort": "in place of Ge", "height_over_the_boundary_A": -16.0, "neighbours": "4 Ge at 2.52 Å", "replaces_atom": 40, "counts_as_the_interface": false, "energy_eV": {"r2SCAN": 2.35}}, {"relaxed_in": "r2SCAN", "place": "the second atomic layer of NiGe", "sort": "in place of Ni", "height_over_the_boundary_A": 1.1, "neighbours": "9 Ge at 2.52 to 3.18 Å and 2 Ni at 2.79 to 3.03 Å", "replaces_atom": 86, "moved_off_that_site_A": 0.9, "counts_as_the_interface": true, "energy_eV": {"r2SCAN": 0.44}, "electron_barrier_shift_eV": {"r2SCAN": -0.15}}, {"relaxed_in": "r2SCAN", "place": "the second atomic layer of NiGe", "sort": "in place of Ni", "height_over_the_boundary_A": 1.4, "neighbours": "6 Ge at 2.46 to 2.88 Å and 2 Ni at 2.77 to 3.00 Å", "replaces_atom": 85, "counts_as_the_interface": true, "energy_eV": {"r2SCAN": 0.0, "HSE06": 0.0}, "electron_barrier_shift_eV": {"r2SCAN": 0.0, "HSE06": 0.0}}, {"relaxed_in": "r2SCAN", "place": "the third atomic layer of NiGe", "sort": "in place of Ni", "height_over_the_boundary_A": 3.4, "neighbours": "6 Ge at 2.48 to 2.64 Å and 4 Ni at 2.64 to 3.12 Å", "replaces_atom": 92, "counts_as_the_interface": true, "energy_eV": {"r2SCAN": 0.81}, "electron_barrier_shift_eV": {"r2SCAN": 0.0}}, {"relaxed_in": "r2SCAN", "place": "the third atomic layer of NiGe", "sort": "in place of Ni", "height_over_the_boundary_A": 3.5, "neighbours": "7 Ge at 2.51 to 3.12 Å and 5 Ni at 2.75 to 3.16 Å", "replaces_atom": 89, "counts_as_the_interface": true, "energy_eV": {"r2SCAN": 0.71}, "electron_barrier_shift_eV": {"r2SCAN": 0.04}}, {"relaxed_in": "r2SCAN", "place": "the interior of NiGe", "sort": "in place of Ni", "height_over_the_boundary_A": 8.4, "neighbours": "6 Ge at 2.50 to 2.61 Å and 4 Ni at 2.69 to 3.11 Å", "replaces_atom": 131, "counts_as_the_interface": false, "energy_eV": {"r2SCAN": 0.85, "HSE06": 0.97}}, {"relaxed_in": "r2SCAN", "place": "the interior of NiGe", "sort": "in place of Ge", "height_over_the_boundary_A": 8.4, "neighbours": "7 Ni at 2.46 to 3.13 Å and 4 Ge at 2.94 to 2.98 Å", "replaces_atom": 134, "counts_as_the_interface": false, "energy_eV": {"r2SCAN": 0.75}}, {"relaxed_in": "r2SCAN", "place": "the interior of NiGe", "sort": "in place of Ni", "height_over_the_boundary_A": 10.0, "neighbours": "6 Ge at 2.49 to 2.62 Å and 4 Ni at 2.70 to 3.12 Å", "replaces_atom": 138, "counts_as_the_interface": false, "energy_eV": {"r2SCAN": 0.89}}], "change_in_an_electrons_potential_energy": {"about": "In r²SCAN, with the dopant on that lowest site: the median over the other atoms in slices of 4 Å, against the deep atoms of Ge.", "height_over_the_boundary_A": [-29, -26, -22, -17, -14, -10, -6, -2, 2, 6, 10, 14, 17], "eV": [0.0, 0.0, 0.0, 0.0, 0.0, 0.0, 0.0, 0.03, 0.04, 0.02, 0.0, 0.0, 0.0]}, "structures": {"about": "Cartesian positions in Å, both relaxed in r²SCAN. The doped one has the lowest site at the interface, and began from PET-MAD's relaxed structure. Atoms count from 1.", "cell": [[8.0261, 0.0, 0.0], [0.0, 8.0261, 0.0], [0.0, 0.0, 61.1142]], "boundary_z": 37.95, "held_atoms": [1, 2, 8, 9, 15, 16, 22, 23, 29, 30, 31, 32, 33, 34, 35, 36, 144, 145, 148, 149, 151, 152, 153, 154, 168, 169, 172, 173, 175, 176, 177, 178], "clean": ["Ge 3.985 5.715 7.808", "Ge 5.991 2.055 9.137", "Ge 5.990 4.057 10.553", "Ge 7.996 8.018 11.969", "Ge 7.996 1.998 13.388", "Ge 1.976 6.015 14.808", "Ge 1.975 8.021 16.228", "Ge 3.984 1.701 7.810", "Ge 5.990 6.068 9.138", "Ge 5.990 0.044 10.553", "Ge 7.996 4.005 11.969", "Ge 7.996 6.011 13.388", "Ge 1.976 2.002 14.808", "Ge 1.975 4.008 16.229", "Ge 7.997 5.714 7.810", "Ge 1.977 2.055 9.137", "Ge 1.977 4.057 10.553", "Ge 3.983 8.018 11.969", "Ge 3.983 1.998 13.388", "Ge 5.989 6.015 14.808", "Ge 5.988 8.021 16.229", "Ge 7.997 1.702 7.808", "Ge 1.979 6.068 9.137", "Ge 1.977 0.044 10.552", "Ge 3.983 4.005 11.969", "Ge 3.983 6.011 13.388", "Ge 5.989 2.002 14.808", "Ge 5.988 4.008 16.228", "H 3.984 4.208 7.546", "H 3.985 6.365 6.424", "H 3.985 2.345 6.423", "H 3.983 0.193 7.555", "H 7.997 6.357 6.423", "H 7.998 4.206 7.557", "H 7.997 2.353 6.425", "H 7.997 0.195 7.545", "Ge 3.982 4.007 17.649", "Ge 3.981 6.013 19.071", "Ge 5.987 1.998 20.492", "Ge 5.987 4.005 21.912", "Ge 7.994 8.017 23.334", "Ge 7.992 1.996 24.757", "Ge 1.972 6.005 26.178", "Ge 1.973 8.015 27.591", "Ge 3.988 4.002 29.017", "Ge 3.981 8.020 17.650", "Ge 3.981 2.000 19.071", "Ge 5.987 6.012 20.492", "Ge 5.986 8.018 21.915", "Ge 7.991 4.004 23.335", "Ge 7.992 6.010 24.756", "Ge 1.973 2.000 26.177", "Ge 1.970 4.002 27.607", "Ge 3.969 8.012 29.023", "Ge 7.994 4.007 17.650", "Ge 7.994 6.013 19.071", "Ge 1.974 1.999 20.492", "Ge 1.973 4.005 21.915", "Ge 3.978 8.017 23.335", "Ge 3.979 1.997 24.756", "Ge 5.986 6.013 26.178", "Ge 5.983 8.015 27.607", "Ge 7.982 3.999 29.023", "Ge 7.995 8.020 17.649", "Ge 7.994 2.000 19.071", "Ge 1.974 6.011 20.492", "Ge 1.974 8.018 21.912", "Ge 3.981 4.004 23.334", "Ge 3.979 6.009 24.757", "Ge 5.985 1.992 26.178", "Ge 5.986 4.002 27.591", "Ge 8.001 8.015 29.017", "Ge 3.977 6.003 30.444", "Ge 5.981 1.965 31.864", "Ge 5.987 4.000 33.226", "Ge 0.027 -0.008 34.689", "Ge 7.961 1.966 36.166", "Ge 1.948 5.581 37.628", "Ge 3.978 1.997 30.438", "Ge 5.988 6.033 31.862", "Ge 5.971 8.010 33.342", "Ge 7.919 3.984 34.728", "Ge 8.013 6.022 36.116", "Ge 2.004 2.338 37.580", "Ni 1.621 3.924 39.402", "Ni 3.011 1.467 39.757", "Ge 3.442 7.171 39.843", "Ge 3.871 3.699 39.835", "Ni 1.663 7.897 41.412", "Ni 1.603 3.942 43.043", "Ni 3.154 1.412 42.972", "Ni 3.164 5.394 41.358", "Ge 0.844 5.525 41.235", "Ge 3.316 7.098 43.036", "Ge 3.941 3.741 43.020", "Ge 1.482 2.252 41.350", "Ni 1.658 7.904 44.644", "Ni 3.160 5.394 44.689", "Ge 0.808 5.582 44.674", "Ge 1.494 2.205 44.670", "Ge 5.664 3.999 38.279", "Ge 7.990 1.990 30.444", "Ge 1.968 5.978 31.864", "Ge 1.974 8.013 33.226", "Ge 4.040 4.005 34.689", "Ge 3.948 5.979 36.166", "Ge 5.961 1.568 37.628", "Ge 7.991 6.010 30.438", "Ge 1.975 2.020 31.862", "Ge 1.958 3.997 33.342", "Ge 3.906 7.997 34.728", "Ge 4.000 2.009 36.116", "Ge 6.017 6.352 37.580", "Ni 5.634 7.937 39.402", "Ni 7.024 5.480 39.757", "Ge 7.455 3.158 39.843", "Ge 7.885 7.712 39.835", "Ni 5.676 3.884 41.412", "Ni 5.616 7.955 43.043", "Ni 7.167 5.425 42.972", "Ni 7.177 1.381 41.358", "Ge 4.857 1.512 41.235", "Ge 7.329 3.085 43.036", "Ge 7.954 7.754 43.020", "Ge 5.495 6.265 41.350", "Ni 5.671 3.891 44.644", "Ni 7.173 1.381 44.689", "Ge 4.821 1.569 44.674", "Ge 5.507 6.218 44.670", "Ge 1.651 8.012 38.279", "Ni 5.644 7.931 46.319", "Ni 7.140 5.427 46.346", "Ge 7.312 3.100 46.333", "Ge 7.992 7.752 46.331", "Ni 5.672 3.890 48.016", "Ni 5.629 7.937 49.647", "Ni 7.141 5.429 49.650", "Ni 7.174 1.380 47.969", "Ge 4.839 1.558 47.992", "Ge 7.332 3.082 49.636", "Ge 7.960 7.753 49.637", "Ge 5.490 6.231 47.989", "Ni 5.668 3.887 51.264", "Ni 5.629 7.942 52.956", "Ni 7.132 5.433 52.956", "Ni 7.174 1.377 51.282", "Ge 4.840 1.564 51.323", "Ge 7.310 3.095 52.956", "Ge 7.966 7.765 52.956", "Ge 5.484 6.222 51.320", "Ni 5.661 3.897 54.614", "Ni 7.165 1.387 54.614", "Ge 4.827 1.565 54.614", "Ge 5.484 6.234 54.614", "Ni 1.631 3.918 46.319", "Ni 3.127 1.414 46.346", "Ge 3.299 7.114 46.333", "Ge 3.979 3.739 46.331", "Ni 1.659 7.903 48.016", "Ni 1.616 3.924 49.647", "Ni 3.128 1.416 49.650", "Ni 3.161 5.393 47.969", "Ge 0.826 5.571 47.992", "Ge 3.319 7.095 49.636", "Ge 3.947 3.740 49.637", "Ge 1.477 2.218 47.989", "Ni 1.655 7.900 51.264", "Ni 1.616 3.929 52.956", "Ni 3.119 1.419 52.956", "Ni 3.161 5.390 51.282", "Ge 0.827 5.577 51.323", "Ge 3.296 7.108 52.956", "Ge 3.953 3.752 52.956", "Ge 1.471 2.209 51.320", "Ni 1.648 7.910 54.614", "Ni 3.151 5.400 54.614", "Ge 0.814 5.578 54.614", "Ge 1.470 2.221 54.614"], "doped": ["Ge 3.985 5.715 7.602", "Ge 5.991 2.055 8.932", "Ge 5.987 4.058 10.347", "Ge 7.993 8.024 11.764", "Ge 7.990 2.006 13.183", "Ge 1.969 6.027 14.604", "Ge 1.966 8.034 16.025", "Ge 3.984 1.701 7.604", "Ge 5.990 6.068 8.932", "Ge 5.987 0.045 10.347", "Ge 7.993 4.012 11.764", "Ge 7.990 6.019 13.183", "Ge 1.969 2.014 14.604", "Ge 1.966 4.021 16.024", "Ge 7.998 5.714 7.605", "Ge 1.977 2.055 8.932", "Ge 1.974 4.058 10.347", "Ge 3.980 8.025 11.764", "Ge 3.977 2.006 13.184", "Ge 5.982 6.027 14.604", "Ge 5.979 8.034 16.025", "Ge 7.997 1.702 7.602", "Ge 1.979 6.068 8.932", "Ge 1.974 0.045 10.347", "Ge 3.980 4.011 11.764", "Ge 3.977 6.019 13.183", "Ge 5.982 2.014 14.604", "Ge 5.979 4.021 16.025", "H 3.984 4.208 7.340", "H 3.985 6.365 6.219", "H 3.985 2.345 6.218", "H 3.983 0.193 7.350", "H 7.997 6.357 6.218", "H 7.998 4.206 7.352", "H 7.997 2.353 6.219", "H 7.998 0.195 7.339", "Ge 3.971 4.024 17.446", "Ge 3.967 6.031 18.868", "Ge 5.974 2.021 20.289", "Ge 5.971 4.028 21.711", "Ge 7.976 8.045 23.133", "Ge 7.972 2.023 24.558", "Ge 1.953 6.041 25.973", "Ge 1.951 8.047 27.396", "Ge 3.958 4.042 28.817", "Ge 3.971 8.037 17.447", "Ge 3.968 2.018 18.868", "Ge 5.973 6.034 20.290", "Ge 5.970 8.042 21.711", "Ge 7.974 4.030 23.136", "Ge 7.972 6.040 24.555", "Ge 1.954 2.029 25.978", "Ge 1.950 4.039 27.397", "Ge 3.944 8.047 28.833", "Ge 7.984 4.024 17.446", "Ge 7.981 6.031 18.868", "Ge 1.960 2.022 20.290", "Ge 1.957 4.028 21.715", "Ge 3.963 8.045 23.133", "Ge 3.961 2.024 24.557", "Ge 5.966 6.045 25.981", "Ge 5.961 8.046 27.416", "Ge 7.968 4.040 28.818", "Ge 7.985 8.037 17.446", "Ge 7.981 2.018 18.868", "Ge 1.960 6.033 20.291", "Ge 1.957 8.042 21.711", "Ge 3.965 4.031 23.135", "Ge 3.962 6.040 24.555", "Ge 5.965 2.023 25.983", "Ge 5.964 4.036 27.396", "Ge 7.980 8.050 28.827", "Ge 3.946 6.036 30.256", "Ge 5.959 2.033 31.641", "Ge 5.957 4.039 33.051", "Ge -0.043 0.057 34.483", "Ge 7.911 1.986 36.020", "Ge 1.949 5.875 37.246", "Ge 3.944 2.041 30.241", "Ge 5.963 6.065 31.665", "Ge 5.955 8.078 33.088", "Ge 7.884 4.011 34.566", "Ge 7.908 6.089 35.900", "Ge 1.987 2.398 37.403", "Ti 1.716 4.252 39.260", "Ni 3.090 1.348 39.708", "Ge 3.380 7.013 39.719", "Ge 3.986 3.580 39.926", "Ni 1.617 7.909 41.365", "Ni 1.642 3.895 42.976", "Ni 3.176 1.392 42.983", "Ni 3.123 5.388 41.364", "Ge 0.753 5.600 41.330", "Ge 3.306 7.094 42.986", "Ge 3.993 3.718 42.979", "Ge 1.543 2.215 41.291", "Ni 1.657 7.884 44.652", "Ni 3.167 5.377 44.636", "Ge 0.827 5.553 44.653", "Ge 1.508 2.196 44.644", "Ge 5.703 3.966 38.266", "Ge 7.976 2.037 30.241", "Ge 1.940 6.014 31.688", "Ge 1.943 8.050 33.055", "Ge 4.013 4.032 34.528", "Ge 3.997 6.072 35.915", "Ge 5.900 1.565 37.513", "Ge 7.971 6.042 30.247", "Ge 1.947 2.056 31.682", "Ge 1.929 4.031 33.173", "Ge 3.931 8.070 34.490", "Ge 3.973 2.023 35.952", "Ge 5.974 6.312 37.480", "Ni 5.566 7.877 39.291", "Ni 7.041 5.466 39.710", "Ge 7.536 3.098 39.802", "Ge 7.833 7.719 39.743", "Ni 5.789 3.800 41.392", "Ni 5.625 7.937 43.037", "Ni 7.123 5.430 43.019", "Ni 7.191 1.350 41.348", "Ge 4.887 1.412 41.229", "Ge 7.366 3.070 43.039", "Ge 7.959 7.749 43.012", "Ge 5.470 6.205 41.342", "Ni 5.683 3.882 44.650", "Ni 7.185 1.369 44.701", "Ge 4.840 1.551 44.674", "Ge 5.485 6.222 44.673", "Ge 1.611 8.135 38.218", "Ni 5.647 7.922 46.330", "Ni 7.148 5.414 46.323", "Ge 7.324 3.087 46.335", "Ge 7.992 7.737 46.333", "Ni 5.668 3.886 47.995", "Ni 5.633 7.929 49.644", "Ni 7.143 5.424 49.647", "Ni 7.178 1.369 47.977", "Ge 4.837 1.554 47.984", "Ge 7.328 3.082 49.630", "Ge 7.971 7.743 49.633", "Ge 5.497 6.220 47.985", "Ni 5.670 3.884 51.269", "Ni 5.629 7.942 52.956", "Ni 7.132 5.433 52.956", "Ni 7.177 1.374 51.271", "Ge 4.841 1.560 51.318", "Ge 7.310 3.095 52.956", "Ge 7.966 7.765 52.956", "Ge 5.486 6.219 51.321", "Ni 5.661 3.897 54.614", "Ni 7.165 1.387 54.614", "Ge 4.827 1.565 54.614", "Ge 5.484 6.234 54.614", "Ni 1.635 3.905 46.311", "Ni 3.130 1.401 46.332", "Ge 3.305 7.089 46.315", "Ge 3.973 3.739 46.315", "Ni 1.666 7.893 48.000", "Ni 1.620 3.917 49.644", "Ni 3.130 1.412 49.647", "Ni 3.164 5.386 47.978", "Ge 0.827 5.558 47.981", "Ge 3.317 7.094 49.634", "Ge 3.955 3.735 49.636", "Ge 1.486 2.209 47.983", "Ni 1.659 7.896 51.268", "Ni 1.616 3.929 52.956", "Ni 3.119 1.420 52.956", "Ni 3.160 5.388 51.280", "Ge 0.827 5.572 51.320", "Ge 3.297 7.108 52.956", "Ge 3.953 3.752 52.956", "Ge 1.473 2.206 51.319", "Ni 1.648 7.910 54.614", "Ni 3.152 5.400 54.614", "Ge 0.814 5.578 54.614", "Ge 1.471 2.221 54.614"]}, "notes_on_the_results": {"warnings": ["In r²SCAN the Fermi level of the clean and doped cells lies at or past a band edge of Ge. Carriers then limit the shift, which depends on the method's gap and the slab's thickness."]}, "run_times": ["r²SCAN relaxation in our DFT code, 25 runs (178 to 179 atoms): 496 to 1,477 s each on 16 vCPUs (AMD EPYC).", "search of the dopant's sites with the learned potential PET-MAD (178 atoms): 718 s on 16 vCPUs (AMD EPYC).", "r²SCAN single point in our DFT code, 8 runs (2 to 178 atoms): 5 to 217 s each on 16 vCPUs (AMD EPYC).", "r²SCAN single point in our DFT code, 10 runs (178 atoms): 258 to 604 s each on 32 vCPUs (AMD EPYC).", "HSE06 single point in our DFT code, 6 runs (178 atoms): 447 to 470 s each on 32 vCPUs (AMD EPYC).", "r²SCAN relaxation in our DFT code, 5 runs (356 atoms): 485 to 1,278 s each on 32 vCPUs (AMD EPYC).", "r²SCAN single point in our DFT code, 3 runs (356 atoms): 345 to 541 s each on 60 vCPUs (Intel Xeon).", "r²SCAN band edges of a bulk crystal in our DFT code, 2 runs (2 atoms): 6 to 7 s each on 16 vCPUs (AMD EPYC).", "HSE06 band edges of a bulk crystal in our DFT code (2 atoms): 9 s on 16 vCPUs (AMD EPYC)."]}